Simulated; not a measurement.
{"molecule": "IrO3", "what": "The cross section and rate for the ionisation of iridium trioxide by electrons, with its polarisability, in the gas", "formula": "IrO3", "about": "Each species is calculated as one molecule in vacuum, in its lowest form found. Molecules are chosen to fill series, and some have never been made.", "series": ["The ions of MO3, in the gas", "The ions of IrOₙ, in the gas"], "method": {"structure": "The lowest form found of the neutral, a doublet, from starts that the learned potential OrbMol-v2 proposed. It was relaxed in ωB97X-D3(BJ), in PySCF.", "cross_section": "The binary-encounter-Bethe (BEB) model of Kim and Rudd (Phys. Rev. A 50, 3954), a formula with no fitted constant, on the binding and kinetic energies of Hartree–Fock orbitals from PySCF 2.15.1. Those are in def2-TZVP. The level with the largest share (89%) of the orbital that ωB97X-D3(BJ)'s ion lacks is moved to ωB97M-V's vertical ionisation energy, as is any that lies above that, and the others keep Hartree–Fock's energies, which are often too deep. The rates depend strongly on those levels, so they're rougher than the peak. It's the total over all the ions that a collision gives, but leaves out excitation followed by autoionisation. Orbitals of like energies are listed together. Atoms beyond Ne have that basis uncontracted, and SBKJC core potentials, after Huo and Kim (Chem. Phys. Lett. 319, 576). Ionisation from those cores is left out.", "on_G₀W₀'s_levels": "The same sum, on ωB97X-D3(BJ)'s orbitals in that basis, with their binding energies from PySCF's G₀W₀ (density-fitted, by analytic continuation), and with no level moved. Each estimates a band of the photoelectron spectrum, without spin–orbit coupling, though beyond about 20 eV a real band often breaks up into satellites. Levels that DFT puts deeper than 40 eV only keep DFT's energies, and are marked so. A level's make-up is Löwdin's, in the free atoms' orbitals. Each spin has levels of its own, which only roughly stand for the ion's multiplets.", "dipole_and_polarisability": "ωB97M-V without its VV10 term, in PySCF, with all electrons in x2c-TZVPPall and diffuse functions. The polarisability is the electronic part alone, from the dipole in small static fields."}, "checks_against_measurements": ["On 1 measured peak cross section of a transition metal's compound, BEB on Hartree–Fock's levels is off by 0.30 Å² (2.0%), but that is too few to judge. BEB on G₀W₀'s levels is off by 9.7%.", "The rates, and the cross sections away from the peak, aren't checked.", "On 23 measured first photoelectron bands of transition metals' compounds (mostly closed shells), G₀W₀ is off by a mean of 0.25 eV (2.6%) and at most 0.7 eV, which passes the limit of 5% that was set beforehand. Their deeper levels aren't checked.", "On 16 measured polarisabilities (of hydrides, halides, three metallocenes and OsO4), ωB97M-V is off by a mean of 0.31 Å³ (3.6%), which passes the limit of 6% that was set beforehand, as do its trends. It had no case like this one, so this counts as unchecked."], "doubts": ["Some of these results are doubtful; see the notes after them."], "vertical_ionisation_energy_eV": {"ωB97M-V": 10.94, "PBE0-D3(BJ)": 10.91, "r²SCAN-D4": 10.63, "B2GP-PLYP-D3(BJ)": 9.21, "CCSD(T)": 10.11}, "Hartree–Fock_orbitals_[binding_eV,kinetic_eV,electrons]": [[12.0, 50.1, 2], [12.8, 74.5, 1, "moved to the ionisation energy"], [13.1, 60.6, 1], [14.1, 56.3, 1], [14.2, 62.2, 1], [14.6, 54.3, 1], [15.0, 62.7, 2], [15.8, 67.0, 3], [17.8, 63.0, 1], [18.7, 66.8, 1], [19.5, 61.6, 3], [19.8, 62.9, 3], [20.4, 62.2, 1], [34.3, 79.6, 3], [38.3, 83.9, 3], [70.3, 60.2, 3], [71.5, 59.8, 3], [118.4, 45.9, 2], [562.3, 794.6, 6]], "BEB_cross_section_Å²": {"12 eV": 0.0336, "15 eV": 0.413, "20 eV": 1.65, "30 eV": 4.14, "50 eV": 6.61, "70 eV": 7.52, "100 eV": 7.84, "200 eV": 6.91, "500 eV": 4.42, "1000 eV": 2.78}, "its_peak": {"eV": 100, "Å²": 7.84}, "BEB_rate_coefficient_for_Maxwellian_electrons_m³_per_s": {"kT = 2 eV": {"value": 6.3e-17, "with_the_methods'_highest_and_lowest_ionisation_energies": [6.3e-17, 1e-16]}, "kT = 3 eV": {"value": 7.1e-16, "with_the_methods'_highest_and_lowest_ionisation_energies": [7.1e-16, 9e-16]}, "kT = 5 eV": {"value": 6.1e-15, "with_the_methods'_highest_and_lowest_ionisation_energies": [6.1e-15, 6.8e-15]}, "kT = 10 eV": {"value": 4e-14, "with_the_methods'_highest_and_lowest_ionisation_energies": [4e-14, 4.2e-14]}}, "on_G₀W₀'s_levels": {"G₀W₀_levels_[binding_eV,kinetic_eV,electrons,make-up]": [[10.6, 76.9, 1, "55% O 2p, 45% Ir 5d"], [11.8, 50.3, 2, "54% Ir 5d, 23% Ir 6s"], [12.6, 65.3, 1, "99% O 2p"], [12.7, 58.1, 1, "87% O 2p"], [13.0, 66.8, 1, "99% O 2p"], [13.5, 66.1, 3, "97% O 2p"], [13.7, 64.2, 2, "94% O 2p"], [14.8, 54.8, 1, "62% Ir 5d, 37% O 2p"], [15.9, 66.2, 1, "59% O 2p, 30% Ir 5d"], [16.2, 67.3, 1, "61% O 2p, 29% Ir 5d"], [16.3, 56.8, 2, "52% O 2p, 48% Ir 5d"], [16.4, 58.0, 1, "54% Ir 5d, 45% O 2p"], [17.5, 62.2, 4, "50% O 2p, 39% Ir 5d"], [30.0, 83.0, 3, "85% O 2s"], [31.1, 81.3, 2, "80% O 2s"], [31.5, 80.6, 1, "78% O 2s"], [64.2, 61.1, 3, "99% Ir 5p", "DFT's"], [65.6, 60.4, 3, "96% Ir 5p", "DFT's"], [108.2, 47.0, 2, "97% Ir 5s", "DFT's"], [525.7, 793.9, 6, "100% O 1s", "DFT's"]], "BEB_cross_section_Å²": {"12 eV": 0.0581, "15 eV": 0.674, "20 eV": 2.44, "30 eV": 5.29, "50 eV": 8.05, "70 eV": 8.98, "100 eV": 9.23, "200 eV": 8.0, "500 eV": 5.05, "1000 eV": 3.16}, "its_peak": {"eV": 94, "Å²": 9.24}, "BEB_rate_coefficient_for_Maxwellian_electrons_m³_per_s": {"kT = 2 eV": 9.5e-17, "kT = 3 eV": 1e-15, "kT = 5 eV": 8.4e-15, "kT = 10 eV": 5.2e-14}, "agreement": "Its first level, at 10.57 eV, is 4% below ωB97M-V's vertical ionisation energy without its spin–orbit shift. Its peak is 18% above that on Hartree–Fock's levels, and its rate at kT = 3 eV is 46% above theirs."}, "in_ωB97M-V": {"dipole_moment_D": 0.68, "mean_polarisability_Å³": 6.76}, "atoms_in_ωB97X-D3(BJ)_Å": "Ir 0.000 0.000 0.000; O 0.808 -0.977 -1.098; O -0.081 1.706 -0.090; O -0.858 -0.571 1.364", "notes_on_the_results": {"doubts": ["ωB97M-V is 0.82 eV from CCSD(T) for the vertical ionisation energy, so the main value is unsure.", "CCSD(T) is unsure, since its triples move it by 0.74 eV for the vertical ionisation energy.", "The double hybrid lies 1.42 eV outside the other functionals' range for the vertical ionisation energy. Either side may be wrong, as where one determinant describes a species badly.", "In the reference determinant of CCSD(T), IrO3 is a mixture of spins (⟨S²⟩ is 1.14, against 0.75 for a pure doublet), which makes CCSD(T) and B2GP-PLYP-D3(BJ) less sure."]}, "run_times": ["ωB97X-D3(BJ) relaxations of a neutral species, with its vibrations, and its single points in four functionals and with spin–orbit coupling, and its ions at that structure, its Hartree–Fock orbitals and its dipole in small fields, in PySCF (4 atoms): 872 s on 4 vCPUs (AMD EPYC).", "ωB97X-D3(BJ) single points of a neutral and its cation, with the neutral's Hartree–Fock orbitals and G0W0 levels, in PySCF (4 atoms): 20 s on 4 vCPUs (AMD EPYC)."]}